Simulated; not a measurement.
{"formula": "BaSn3S4", "space_group": "Pm", "property": "Pockels effect", "method": {"name": "r²SCAN perturbation theory for χ⁽²⁾, the Raman tensors and the Born charges, and r²SCAN+rVV10 finite displacements for the vibrations at Γ, in a clamped cell at 0 K and at low optical frequency", "program": "The DFT code, with our own scripts for combining those by Veithen, Gonze and Ghosez's formula", "known_error": "In our tests on three crystals whose gaps in r²SCAN are under 1.5 eV, CdSe's r was 0.9 times the measured one, GaAs's 1.4 times, and CuCl's had the wrong sign."}, "notes": ["r is in Voigt's notation, with x along a, y along b and z normal to both. Symmetry gives the entries that aren't listed, and all change sign in the inverted crystal.", "Each largest value is over all polarisations of the light and directions of the field. The field's sense, which isn't given, is the one that makes r positive, and its parts' signs follow that.", "A field E changes the refractive index n by −n³rE/2.", "The electrons' and the ions' parts are given for the six largest entries only.", "Where a cation has a lone pair, as Pb, Bi and Sn can, r²SCAN can greatly overstate the polar distortion, as it did in PbTiO₃ and Sn₂P₂S₆.", "The values leave out spin–orbit coupling."], "caution": "The crystal's structure or ground state is in some doubt; see the notes after the results.", "values": {"largest_r_pm_per_V": 11.6, "largest_n3r_pm_per_V": 300, "largest_n3r_over_the_permittivity_along_the_field_pm_per_V": 11.2, "of_the_largest_r": {"light_polarised": "at θ = 11° from z and φ = 180° from x", "field": "at θ = 14° from z and φ = 180° from x", "electrons_part_pm_per_V": 1.9, "ions_part_pm_per_V": 9.71, "clamped_permittivity_along_the_field": 28.4, "vibrations_that_give_most": [{"frequency_cm-1": 53, "part_pm_per_V": 2.82, "kinetic_energy": "73% on Sn and 18% on S"}, {"frequency_cm-1": 262, "part_pm_per_V": 1.76, "kinetic_energy": "87% on S and 13% on Sn"}, {"frequency_cm-1": 49, "part_pm_per_V": 1.74, "kinetic_energy": "44% on Ba, 38% on Sn and 18% on S"}]}, "of_the_largest_n3r_over_the_permittivity": {"light_polarised": "at θ = 8° from z and φ = 180° from x", "field": "at θ = 14° from z and φ = 0° from x", "refractive_index": 2.958, "r_pm_per_V": 10.3, "electrons_part_pm_per_V": 1.89, "ions_part_pm_per_V": 8.41, "clamped_permittivity_along_the_field": 23.7, "vibrations_that_give_most": [{"frequency_cm-1": 53, "part_pm_per_V": 2.09, "kinetic_energy": "73% on Sn and 18% on S"}, {"frequency_cm-1": 262, "part_pm_per_V": 1.87, "kinetic_energy": "87% on S and 13% on Sn"}]}, "r_pm_per_V": {"r33": 10.8, "r62": -5.16, "r23": -4.92, "r42": -2.45, "r11": -2.41, "r31": -2.39, "r53": -2.34, "r21": -1.33, "r13": -1.29, "r51": 0.95}, "electrons_parts_pm_per_V": {"r33": 1.95, "r62": -1.31, "r23": -0.75, "r42": -0.89, "r11": -0.96, "r31": -0.16}, "ions_parts_pm_per_V": {"r33": 8.9, "r62": -3.86, "r23": -4.17, "r42": -1.56, "r11": -1.45, "r31": -2.23}, "refractive_indices_for_light_polarised": {"at θ = 19° from z and φ = 180° from x": 2.954, "at θ = 71° from z and φ = 0° from x": 3.094, "along b": 3.306}}, "structure": {"cell": {"a": 4.485, "b": 4.088, "c": 11.506, "beta": 91.36}, "sites": [["Ba", "1a", 0, 0, 0], ["Sn", "1a", 0.2114, 0, 0.5109], ["Sn", "1b", 0.5421, 0.5, 0.7192], ["Sn", "1b", 0.7378, 0.5, 0.2432], ["S", "1a", 0.3734, 0, 0.2508], ["S", "1a", 0.92, 0, 0.7242], ["S", "1b", 0.4952, 0.5, 0.9392], ["S", "1b", 0.8496, 0.5, 0.4585]], "relaxed_in": "r²SCAN+rVV10", "starting_structure": "a calculated one from the Materials Project"}, "ground_state": {"method": "r²SCAN+rVV10", "program": "dft", "energy_above_hull_meV_per_atom": 43, "magnetic_order": "none"}, "notes_on_the_results": {"notes": ["The electrons' response keeps r²SCAN's own gap, which is about 1.3 eV on its k-mesh, though a mesh can miss the band edges. The cell is clamped, as above its acoustic resonances, so the part that a piezoelectric strain adds is left out.", "The product n³r is largest for about the same light and field as r.", "The remaining notes are on the crystal's structure and ground state.", "At its size, the gap in r²SCAN+rVV10 is typically 20 to 40% too narrow, by our tests, and can be under half the real one."]}, "run_times": {"this_property": ["r²SCAN DFPT Raman tensors and χ⁽²⁾ with their ground state (8 atoms, 60 k-points, 528-point k-mesh for the density and further k-points of its own for the field's response): 13 min on 16 vCPUs (Intel Xeon).", "r²SCAN+rVV10 finite-difference Γ-point phonons with their ground state (8 atoms, 100 k-points): 3.2 min on 16 vCPUs (Intel Xeon).", "r²SCAN DFPT permittivity and Born charges with their ground state (8 atoms, 100 k-points, 440-point k-mesh for the density and further k-points of its own for the field's response): 5.1 min on 4 vCPUs (Intel Xeon Platinum 8488C).", "Together these used 4.6 vCPU-hours."]}}